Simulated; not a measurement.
{"formula": "Tb(HCO2)3", "space_group": "R3m", "property": "band gap", "method": {"name": "HSE06, without phonons or spin–orbit coupling", "program": "our DFT code"}, "notes": ["Real 4f levels can lie within the gap, and absorb light below it.", "Coordinates of k are in the reciprocal axes of the conventional cell.", "The remaining notes are on the crystal's structure and ground state.", "Tb is calculated as trivalent, with its 4f electrons held in the core, so their moment and levels are left out. Its PAW file is pslibrary's, regenerated with an added f projector that was set by agreement with VASP."], "values": {"band_gap_eV": 5.89, "gap_type": "direct", "valence_top_at": "zone-boundary point k = (0, 1, 0.5)", "conduction_bottom_at": "zone-boundary point k = (0, 1, 0.5)", "least_direct_gap_eV": 5.89}, "structure": {"cell": {"a": 10.377, "c": 3.968}, "sites": [["Tb", "3a", 0, 0, 0], ["H", "9b", 0.1614, 0.8386, 0.4752], ["C", "9b", 0.1797, 0.8203, 0.212], ["O", "9b", 0.1317, 0.8683, 0.9836], ["O", "9b", 0.2493, 0.7507, 0.1608]], "relaxed_in": "r²SCAN", "starting_structure": "a calculated one from the Materials Project"}, "ground_state": {"method": "r²SCAN", "program": "our DFT code", "energy_above_hull_meV_per_atom": 128, "band_gap_eV": 4.58, "magnetic_order_without_4f_moments": "none"}, "notes_on_the_results": {"notes": ["The remaining notes are on the crystal's structure and ground state.", "Tb's filled 4f level can really lie above the anions' bands, and narrow the gap greatly. Tb₂O₃'s measured optical gap is 3.8 eV (quoted by Gillen et al., arXiv:1208.0503), while in our test HSE06 gave 5.1 with Tb's 4f shell frozen."], "on_the_method": {"known_error": "In our tests on crystals other than halides to which it gave 4 to 6 eV, HSE06 missed 14 measured band gaps by 0.4 eV on average, nearly always too narrow, and 28 edges of absorption by as much, either way."}}, "run_times": {"this_property": ["Our DFT code, HSE06 single point with band energies (13 atoms, 54 k-points, bands at 1 k-point): 16 s on 16 vCPUs (AMD EPYC)."]}}